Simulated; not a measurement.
{"material": "amorphous Nb₀.₉La₀.₁O₂.₄ on GaN", "family": "amorphous insulators on GaN and silicon carbide", "design": {"channel": "GaN", "host": "Nb", "guest": "La", "share": 0.1, "nitrogen": 0}, "what": "one periodic stack of amorphous Nb₀.₉La₀.₁O₂.₄ and GaN(0001), with two interfaces", "formula": "Ga120La3Nb27H18N120O81", "method": "Quenched from the melt with the learned potential PET-MAD, and partly relaxed in r²SCAN with the channel's inner planes held. The barriers use this stack's line-up, HSE06 edges for the channel, and dielectric-dependent PBE0 edges for the vibrating glass. The channel is two mirrored halves, whose backs are capped with hydrogen and face each other across a gap.", "check_against_measurements": {"summary": "Barriers for holes were compared with 18 photoemission values from three groups, mostly of simple oxides on GaN. A change of insulator within one group's values was 0.63 eV off, against 1.03 eV for predicting no change, but among the metal oxides alone it was hardly better than predicting no change. Barriers for electrons failed the same check (1.6 eV off, no better than no change), and oxynitrides, the interface's own dipole and the other properties are unchecked.", "properties": {"barrier for holes": {"bar": "missed, with an error in a change of 0.63 eV, where 0.5 was allowed and predicting no change gives 1.03", "least_change_taken_as_resolved": "0.65 eV"}}, "failed": {"barrier for electrons": "an error in a change of 1.63 eV, against a bar of 0.50 and 1.60 for predicting no change"}}, "known_limit": "Against 12 measured cases on GaN and SiC, ten of this method's conduction edges were within about 0.8 eV, as often high as low. MgO's was about 3 eV too low, and that of an oxide of Al and Ti 1.5 eV too high. So a change in the barrier for electrons between insulators was no better than predicting none.", "caveats": ["By our own rule, a cell is partly crystallised if its cations' strongest Bragg peak is over half a perfect crystal's. Glassy ones have 0.15 to 0.4 of it, and some lie between.", "The hybrid's gaps of these glasses can miss those of real films by about 2 eV either way. Silica's is 9.9 eV against a measured 8.9 (Afanas'ev and Stesmans, 2000), and MgO's barriers on GaN are 2.3 eV for holes and 0.1 for electrons, against a measured 1.2 and 2.8 (Supardan and colleagues, 2019)."], "quench_ps": 13.8, "partly_crystallised": false, "strongest_bragg_peak_of_the_cations": 0.261, "barriers_ev": {"electrons": -0.008, "holes": 2.137}, "r2scan_gap_at_one_k_point_ev": 1.595, "largest_force_left_ev_angstrom": 0.372, "structure_from_learned_potential": {"lattice_angstrom": [[9.567, 5.524, 0.0], [-9.567, 5.524, 0.0], [0.0, 0.0, 48.989]], "sites_fractional": [["Ga", 0.9995, 0.5007, 0.5709], ["Ga", 0.1799, 0.8373, 0.5722], ["Ga", 0.0024, 0.0046, 0.5748], ["Ga", 0.1678, 0.3389, 0.5688], ["Ga", 0.3307, 0.6909, 0.5786], ["Ga", 0.3306, 0.1726, 0.5712], ["Ga", 0.501, 0.5025, 0.5716], ["Ga", 0.665, 0.842, 0.5733], ["Ga", 0.4751, 0.9913, 0.5759], ["Ga", 0.6696, 0.3358, 0.57], ["Ga", 0.837, 0.6705, 0.5733], ["Ga", 0.8328, 0.1688, 0.5699], ["N", 0.1618, 0.6616, 0.5586], ["N", 0.3319, 0.0129, 0.5576], ["N", 0.1647, 0.1695, 0.5588], ["N", 0.3369, 0.5099, 0.5602], ["N", 0.5004, 0.8385, 0.5603], ["N", 0.5021, 0.3373, 0.5588], ["N", 0.6696, 0.674, 0.5617], ["N", 0.8348, 0.0011, 0.5596], ["N", 0.6619, 0.1644, 0.5598], ["N", 0.834, 0.5039, 0.5587], ["N", 0.0063, 0.8372, 0.5617], ["N", 0.9981, 0.3346, 0.5584], ["Ga", 0.1676, 0.6661, 0.5197], ["Ga", 0.3342, 0.0016, 0.5191], ["Ga", 0.1664, 0.166, 0.5194], ["Ga", 0.3347, 0.5036, 0.5205], ["Ga", 0.4987, 0.8334, 0.5209], ["Ga", 0.4997, 0.3333, 0.5193], ["Ga", 0.6672, 0.6681, 0.5204], ["Ga", 0.8336, 0.9994, 0.5199], ["Ga", 0.6644, 0.1648, 0.5201], ["Ga", 0.8338, 0.5008, 0.5192], ["Ga", 0.0019, 0.8344, 0.5209], ["Ga", 0.9995, 0.3337, 0.5188], ["N", 0.0, 0.5, 0.5066], ["N", 0.1667, 0.8333, 0.5066], ["N", 0.0, 0.0, 0.5066], ["N", 0.1667, 0.3333, 0.5066], ["N", 0.3333, 0.6667, 0.5066], ["N", 0.3333, 0.1667, 0.5066], ["N", 0.5, 0.5, 0.5066], ["N", 0.6667, 0.8333, 0.5066], ["N", 0.5, 0.0, 0.5066], ["N", 0.6667, 0.3333, 0.5066], ["N", 0.8333, 0.6667, 0.5066], ["N", 0.8333, 0.1667, 0.5066], ["Ga", 0.0, 0.5, 0.4667], ["Ga", 0.1667, 0.8333, 0.4667], ["Ga", 0.0, 0.0, 0.4667], ["Ga", 0.1667, 0.3333, 0.4667], ["Ga", 0.3333, 0.6667, 0.4667], ["Ga", 0.3333, 0.1667, 0.4667], ["Ga", 0.5, 0.5, 0.4667], ["Ga", 0.6667, 0.8333, 0.4667], ["Ga", 0.5, 0.0, 0.4667], ["Ga", 0.6667, 0.3333, 0.4667], ["Ga", 0.8333, 0.6667, 0.4667], ["Ga", 0.8333, 0.1667, 0.4667], ["N", 0.1667, 0.6667, 0.4536], ["N", 0.3333, 1.0, 0.4536], ["N", 0.1667, 0.1667, 0.4536], ["N", 0.3333, 0.5, 0.4536], ["N", 0.5, 0.8333, 0.4536], ["N", 0.5, 0.3333, 0.4536], ["N", 0.6667, 0.6667, 0.4536], ["N", 0.8333, 1.0, 0.4536], ["N", 0.6667, 0.1667, 0.4536], ["N", 0.8333, 0.5, 0.4536], ["N", 0.0, 0.8333, 0.4536], ["N", 1.0, 0.3333, 0.4536], ["Ga", 0.1667, 0.6667, 0.4137], ["Ga", 0.3333, 1.0, 0.4137], ["Ga", 0.1667, 0.1667, 0.4137], ["Ga", 0.3333, 0.5, 0.4137], ["Ga", 0.5, 0.8333, 0.4137], ["Ga", 0.5, 0.3333, 0.4137], ["Ga", 0.6667, 0.6667, 0.4137], ["Ga", 0.8333, 1.0, 0.4137], ["Ga", 0.6667, 0.1667, 0.4137], ["Ga", 0.8333, 0.5, 0.4137], ["Ga", 0.0, 0.8333, 0.4137], ["Ga", 1.0, 0.3333, 0.4137], ["N", 0.0, 0.5, 0.4006], ["N", 0.1667, 0.8333, 0.4006], ["N", 0.0, 0.0, 0.4006], ["N", 0.1667, 0.3333, 0.4006], ["N", 0.3333, 0.6667, 0.4006], ["N", 0.3333, 0.1667, 0.4006], ["N", 0.5, 0.5, 0.4006], ["N", 0.6667, 0.8333, 0.4006], ["N", 0.5, 0.0, 0.4006], ["N", 0.6667, 0.3333, 0.4006], ["N", 0.8333, 0.6667, 0.4006], ["N", 0.8333, 0.1667, 0.4006], ["Ga", 0.0, 0.5, 0.3607], ["Ga", 0.1667, 0.8333, 0.3607], ["Ga", 0.0, 0.0, 0.3607], ["Ga", 0.1667, 0.3333, 0.3607], ["Ga", 0.3333, 0.6667, 0.3607], ["Ga", 0.3333, 0.1667, 0.3607], ["Ga", 0.5, 0.5, 0.3607], ["Ga", 0.6667, 0.8333, 0.3607], ["Ga", 0.5, 0.0, 0.3607], ["Ga", 0.6667, 0.3333, 0.3607], ["Ga", 0.8333, 0.6667, 0.3607], ["Ga", 0.8333, 0.1667, 0.3607], ["N", 0.1667, 0.6667, 0.3476], ["N", 0.3333, 1.0, 0.3476], ["N", 0.1667, 0.1667, 0.3476], ["N", 0.3333, 0.5, 0.3476], ["N", 0.5, 0.8333, 0.3476], ["N", 0.5, 0.3333, 0.3476], ["N", 0.6667, 0.6667, 0.3476], ["N", 0.8333, 1.0, 0.3476], ["N", 0.6667, 0.1667, 0.3476], ["N", 0.8333, 0.5, 0.3476], ["N", 0.0, 0.8333, 0.3476], ["N", 1.0, 0.3333, 0.3476], ["H", 0.3333, 1.0, 0.3268], ["H", 0.1667, 0.1667, 0.3268], ["H", 0.3333, 0.5, 0.3268], ["H", 0.5, 0.8333, 0.3268], ["H", 0.6667, 0.6667, 0.3268], ["H", 0.6667, 0.1667, 0.3268], ["H", 0.8333, 0.5, 0.3268], ["H", 0.0, 0.8333, 0.3268], ["H", 1.0, 0.3333, 0.3268], ["Ga", 0.9998, 0.502, 0.9993], ["Ga", 0.1676, 0.8356, 0.0064], ["Ga", 0.0013, 0.0064, 0.9998], ["Ga", 0.1678, 0.334, 0.0008], ["Ga", 0.3343, 0.6658, 0.0002], ["Ga", 0.3329, 0.1663, 0.0004], ["Ga", 0.5025, 0.5033, 0.0002], ["Ga", 0.6695, 0.8354, 0.9997], ["Ga", 0.5017, 0.001, 0.9988], ["Ga", 0.6692, 0.3359, 0.0005], ["Ga", 0.8301, 0.6649, 0.9995], ["Ga", 0.8328, 0.1687, 0.0001], ["N", 0.1674, 0.6679, 0.0131], ["N", 0.3339, 0.0014, 0.0139], ["N", 0.168, 0.1681, 0.014], ["N", 0.3344, 0.4999, 0.014], ["N", 0.5004, 0.8328, 0.0125], ["N", 0.4997, 0.3341, 0.0124], ["N", 0.667, 0.6687, 0.0134], ["N", 0.8347, 0.0025, 0.0138], ["N", 0.6669, 0.1683, 0.0135], ["N", 0.8357, 0.5022, 0.0141], ["N", 0.9992, 0.836, 0.0122], ["N", 0.0015, 0.3365, 0.0125], ["Ga", 0.1666, 0.6649, 0.0535], ["Ga", 0.3354, 0.0018, 0.0537], ["Ga", 0.1668, 0.1669, 0.0532], ["Ga", 0.3337, 0.4997, 0.0531], ["Ga", 0.5005, 0.8335, 0.0524], ["Ga", 0.5003, 0.3338, 0.0526], ["Ga", 0.6665, 0.6671, 0.0529], ["Ga", 0.8333, 0.0005, 0.053], ["Ga", 0.667, 0.167, 0.0528], ["Ga", 0.8337, 0.5001, 0.053], ["Ga", 0.998, 0.8336, 0.0532], ["Ga", 0.9999, 0.3335, 0.0526], ["N", 0.0, 0.5, 0.0661], ["N", 0.1667, 0.8333, 0.0661], ["N", 0.0, 0.0, 0.0661], ["N", 0.1667, 0.3333, 0.0661], ["N", 0.3333, 0.6667, 0.0661], ["N", 0.3333, 0.1667, 0.0661], ["N", 0.5, 0.5, 0.0661], ["N", 0.6667, 0.8333, 0.0661], ["N", 0.5, 0.0, 0.0661], ["N", 0.6667, 0.3333, 0.0661], ["N", 0.8333, 0.6667, 0.0661], ["N", 0.8333, 0.1667, 0.0661], ["Ga", 0.0, 0.5, 0.106], ["Ga", 0.1667, 0.8333, 0.106], ["Ga", 0.0, 0.0, 0.106], ["Ga", 0.1667, 0.3333, 0.106], ["Ga", 0.3333, 0.6667, 0.106], ["Ga", 0.3333, 0.1667, 0.106], ["Ga", 0.5, 0.5, 0.106], ["Ga", 0.6667, 0.8333, 0.106], ["Ga", 0.5, 0.0, 0.106], ["Ga", 0.6667, 0.3333, 0.106], ["Ga", 0.8333, 0.6667, 0.106], ["Ga", 0.8333, 0.1667, 0.106], ["N", 0.1667, 0.6667, 0.1191], ["N", 0.3333, 1.0, 0.1191], ["N", 0.1667, 0.1667, 0.1191], ["N", 0.3333, 0.5, 0.1191], ["N", 0.5, 0.8333, 0.1191], ["N", 0.5, 0.3333, 0.1191], ["N", 0.6667, 0.6667, 0.1191], ["N", 0.8333, 1.0, 0.1191], ["N", 0.6667, 0.1667, 0.1191], ["N", 0.8333, 0.5, 0.1191], ["N", 0.0, 0.8333, 0.1191], ["N", 1.0, 0.3333, 0.1191], ["Ga", 0.1667, 0.6667, 0.159], ["Ga", 0.3333, 1.0, 0.159], ["Ga", 0.1667, 0.1667, 0.159], ["Ga", 0.3333, 0.5, 0.159], ["Ga", 0.5, 0.8333, 0.159], ["Ga", 0.5, 0.3333, 0.159], ["Ga", 0.6667, 0.6667, 0.159], ["Ga", 0.8333, 1.0, 0.159], ["Ga", 0.6667, 0.1667, 0.159], ["Ga", 0.8333, 0.5, 0.159], ["Ga", 0.0, 0.8333, 0.159], ["Ga", 1.0, 0.3333, 0.159], ["N", 0.0, 0.5, 0.1721], ["N", 0.1667, 0.8333, 0.1721], ["N", 0.0, 0.0, 0.1721], ["N", 0.1667, 0.3333, 0.1721], ["N", 0.3333, 0.6667, 0.1721], ["N", 0.3333, 0.1667, 0.1721], ["N", 0.5, 0.5, 0.1721], ["N", 0.6667, 0.8333, 0.1721], ["N", 0.5, 0.0, 0.1721], ["N", 0.6667, 0.3333, 0.1721], ["N", 0.8333, 0.6667, 0.1721], ["N", 0.8333, 0.1667, 0.1721], ["Ga", 0.0, 0.5, 0.2121], ["Ga", 0.1667, 0.8333, 0.2121], ["Ga", 0.0, 0.0, 0.2121], ["Ga", 0.1667, 0.3333, 0.2121], ["Ga", 0.3333, 0.6667, 0.2121], ["Ga", 0.3333, 0.1667, 0.2121], ["Ga", 0.5, 0.5, 0.2121], ["Ga", 0.6667, 0.8333, 0.2121], ["Ga", 0.5, 0.0, 0.2121], ["Ga", 0.6667, 0.3333, 0.2121], ["Ga", 0.8333, 0.6667, 0.2121], ["Ga", 0.8333, 0.1667, 0.2121], ["N", 0.1667, 0.6667, 0.2251], ["N", 0.3333, 1.0, 0.2251], ["N", 0.1667, 0.1667, 0.2251], ["N", 0.3333, 0.5, 0.2251], ["N", 0.5, 0.8333, 0.2251], ["N", 0.5, 0.3333, 0.2251], ["N", 0.6667, 0.6667, 0.2251], ["N", 0.8333, 1.0, 0.2251], ["N", 0.6667, 0.1667, 0.2251], ["N", 0.8333, 0.5, 0.2251], ["N", 0.0, 0.8333, 0.2251], ["N", 1.0, 0.3333, 0.2251], ["H", 0.3333, 1.0, 0.2459], ["H", 0.1667, 0.1667, 0.2459], ["H", 0.3333, 0.5, 0.2459], ["H", 0.5, 0.8333, 0.2459], ["H", 0.6667, 0.6667, 0.2459], ["H", 0.6667, 0.1667, 0.2459], ["H", 0.8333, 0.5, 0.2459], ["H", 0.0, 0.8333, 0.2459], ["H", 1.0, 0.3333, 0.2459], ["O", 0.1161, 0.6907, 0.8206], ["Nb", 0.6248, 0.3156, 0.7986], ["O", 0.7852, 0.3798, 0.6584], ["O", 0.1571, 0.0395, 0.9068], ["O", 0.7527, 0.3199, 0.7716], ["O", 0.4319, 0.1086, 0.8992], ["O", 0.95, 0.1675, 0.8597], ["O", 0.9741, 0.6487, 0.6604], ["O", 0.0127, 0.038, 0.68], ["O", 0.2312, 0.7129, 0.7655], ["O", 0.521, 0.0266, 0.7682], ["Nb", 0.0006, 0.2509, 0.8247], ["O", 0.6209, 0.6842, 0.8935], ["O", 0.6143, 0.5537, 0.7567], ["O", 0.3527, 0.6379, 0.6147], ["Nb", 0.4671, 0.382, 0.7462], ["O", 0.6839, 0.3642, 0.6087], ["O", 0.4224, 0.817, 0.7307], ["O", 0.839, 0.1803, 0.6089], ["Nb", 0.6741, 0.5989, 0.8281], ["O", 0.1881, 0.3323, 0.963], ["O", 0.2238, 0.5133, 0.7154], ["O", 0.7566, 0.0966, 0.6622], ["Nb", 0.8203, 0.0129, 0.941], ["O", 0.5589, 0.6618, 0.8399], ["O", 0.654, 0.209, 0.7043], ["Nb", 0.5095, 0.2753, 0.6282], ["Nb", 0.2747, 0.7521, 0.8404], ["O", 0.3858, 0.4324, 0.8662], ["O", 0.1791, 0.1501, 0.863], ["Nb", 0.3312, 0.4703, 0.6254], ["O", 0.052, 0.3804, 0.7625], ["Nb", 0.3344, 0.3048, 0.8406], ["Nb", 0.112, 0.3342, 0.7333], ["O", 0.3579, 0.5938, 0.9092], ["Nb", 0.8424, 0.508, 0.9429], ["O", 0.7696, 0.4963, 0.8083], ["O", 0.29, 0.3597, 0.7469], ["O", 0.3956, 0.1706, 0.8459], ["Nb", 0.0027, 0.0633, 0.8847], ["O", 0.4723, 0.2606, 0.772], ["Nb", 0.6377, 0.3563, 0.6834], ["O", 0.9922, 0.5155, 0.962], ["Nb", 0.809, 0.7384, 0.8914], ["O", 0.6542, 0.8928, 0.611], ["O", 0.8075, 0.8352, 0.7437], ["Nb", 0.7143, 0.1194, 0.7767], ["O", 0.3047, 0.619, 0.964], ["O", 0.8781, 0.6521, 0.9122], ["O", 0.8385, 0.648, 0.6109], ["La", 0.0293, 0.1735, 0.6416], ["O", 0.9705, 0.2871, 0.7021], ["O", 0.4722, 0.6733, 0.7698], ["O", 0.8763, 0.9083, 0.9126], ["O", 0.5098, 0.1821, 0.6593], ["Nb", 0.6763, 0.7513, 0.7693], ["Nb", 0.4356, 0.8248, 0.7721], ["O", 0.9849, 0.8257, 0.7113], ["O", 0.4567, 0.819, 0.8691], ["Nb", 0.6775, 0.0529, 0.6266], ["O", 0.8233, 0.1583, 0.9627], ["O", 0.5135, 0.4085, 0.8183], ["O", 0.3075, 0.3292, 0.9212], ["O", 0.4812, 0.454, 0.6096], ["O", 0.6571, 0.912, 0.7791], ["O", 0.3121, 0.8426, 0.5966], ["Nb", 0.1824, 0.1669, 0.9393], ["O", 0.7666, 0.9699, 0.7055], ["O", 0.0472, 0.1308, 0.7344], ["O", 0.3985, 0.8285, 0.8105], ["Nb", 0.3425, 0.5003, 0.9432], ["O", 0.0111, 0.1625, 0.9172], ["O", 0.789, 0.3811, 0.9152], ["O", 0.0196, 0.5954, 0.7322], ["O", 0.9878, 0.403, 0.8213], ["La", 0.6164, 0.1582, 0.9308], ["O", 0.6376, 0.1741, 0.8135], ["O", 0.0113, 0.0423, 0.9627], ["O", 0.4939, 0.5212, 0.9624], ["Nb", 0.2906, 0.0516, 0.8768], ["O", 0.2571, 0.3924, 0.6579], ["Nb", 0.4459, 0.6543, 0.8748], ["O", 0.2995, 0.1461, 0.9632], ["O", 0.9269, 0.8893, 0.8654], ["O", 0.2369, 0.8725, 0.8646], ["O", 0.0023, 0.0279, 0.6111], ["O", 0.4971, 0.3391, 0.712], ["Nb", 0.7825, 0.1501, 0.702], ["O", 0.9941, 0.5009, 0.6095], ["O", 0.2674, 0.5877, 0.8515], ["O", 0.7811, 0.5253, 0.7013], ["Nb", 0.9749, 0.6644, 0.6998], ["O", 0.8175, 0.6458, 0.9632], ["O", 0.1888, 0.2939, 0.817], ["Nb", 0.2359, 0.6831, 0.725], ["O", 0.342, 0.1746, 0.6099], ["O", 0.7905, 0.1424, 0.7427], ["La", 0.9896, 0.5463, 0.7845], ["O", 0.7111, 0.0216, 0.915], ["O", 0.4896, 0.0131, 0.9633], ["Nb", 0.9375, 0.9733, 0.713], ["O", 0.6875, 0.3563, 0.9635], ["O", 0.7712, 0.6125, 0.8585], ["O", 0.703, 0.8621, 0.963], ["O", 0.869, 0.1333, 0.7997], ["O", 0.5422, 0.0864, 0.612], ["O", 0.1702, 0.3397, 0.6067], ["Nb", 0.8744, 0.5274, 0.6309], ["O", 0.1842, 0.7488, 0.6953], ["O", 0.5638, 0.4255, 0.6563], ["O", 0.7681, 0.7392, 0.8006]]}, "structure_after_r2scan": {"lattice_angstrom": [[9.567, 5.524, 0.0], [-9.567, 5.524, 0.0], [0.0, 0.0, 48.989]], "sites_fractional": [["Ga", 0.9985, 0.4992, 0.5701], ["Ga", 0.1787, 0.8354, 0.5721], ["Ga", 0.0017, 0.0016, 0.5747], ["Ga", 0.1663, 0.3353, 0.5698], ["Ga", 0.3272, 0.6871, 0.5791], ["Ga", 0.3315, 0.1704, 0.571], ["Ga", 0.4996, 0.502, 0.5726], ["Ga", 0.6642, 0.841, 0.5741], ["Ga", 0.4744, 0.9853, 0.5742], ["Ga", 0.667, 0.3338, 0.5692], ["Ga", 0.8348, 0.6687, 0.573], ["Ga", 0.8298, 0.1668, 0.5706], ["N", 0.1609, 0.6603, 0.5583], ["N", 0.3311, 0.0102, 0.5571], ["N", 0.1647, 0.167, 0.5591], ["N", 0.3342, 0.5068, 0.5607], ["N", 0.499, 0.8337, 0.5602], ["N", 0.5003, 0.3369, 0.5589], ["N", 0.6681, 0.673, 0.5618], ["N", 0.8339, 0.0003, 0.5603], ["N", 0.6623, 0.164, 0.559], ["N", 0.8324, 0.5023, 0.5586], ["N", 0.0048, 0.8346, 0.5615], ["N", 0.997, 0.3317, 0.559], ["Ga", 0.1677, 0.666, 0.5195], ["Ga", 0.334, 0.0014, 0.5187], ["Ga", 0.1663, 0.166, 0.5195], ["Ga", 0.3342, 0.503, 0.5209], ["Ga", 0.4988, 0.8327, 0.5206], ["Ga", 0.4993, 0.3336, 0.5193], ["Ga", 0.6666, 0.6679, 0.5205], ["Ga", 0.8332, 0.9993, 0.5201], ["Ga", 0.6652, 0.1652, 0.5197], ["Ga", 0.8338, 0.5009, 0.5191], ["Ga", 0.0018, 0.834, 0.5207], ["Ga", 0.9996, 0.3332, 0.5191], ["N", 0.0, 0.5, 0.5066], ["N", 0.1667, 0.8333, 0.5066], ["N", 0.0, 0.0, 0.5066], ["N", 0.1667, 0.3333, 0.5066], ["N", 0.3333, 0.6667, 0.5066], ["N", 0.3333, 0.1667, 0.5066], ["N", 0.5, 0.5, 0.5066], ["N", 0.6667, 0.8333, 0.5066], ["N", 0.5, 0.0, 0.5066], ["N", 0.6667, 0.3333, 0.5066], ["N", 0.8333, 0.6667, 0.5066], ["N", 0.8333, 0.1667, 0.5066], ["Ga", 0.0, 0.5, 0.4667], ["Ga", 0.1667, 0.8333, 0.4667], ["Ga", 0.0, 0.0, 0.4667], ["Ga", 0.1667, 0.3333, 0.4667], ["Ga", 0.3333, 0.6667, 0.4667], ["Ga", 0.3333, 0.1667, 0.4667], ["Ga", 0.5, 0.5, 0.4667], ["Ga", 0.6667, 0.8333, 0.4667], ["Ga", 0.5, 0.0, 0.4667], ["Ga", 0.6667, 0.3333, 0.4667], ["Ga", 0.8333, 0.6667, 0.4667], ["Ga", 0.8333, 0.1667, 0.4667], ["N", 0.1667, 0.6667, 0.4536], ["N", 0.3333, 1.0, 0.4536], ["N", 0.1667, 0.1667, 0.4536], ["N", 0.3333, 0.5, 0.4536], ["N", 0.5, 0.8333, 0.4536], ["N", 0.5, 0.3333, 0.4536], ["N", 0.6667, 0.6667, 0.4536], ["N", 0.8333, 1.0, 0.4536], ["N", 0.6667, 0.1667, 0.4536], ["N", 0.8333, 0.5, 0.4536], ["N", 0.0, 0.8333, 0.4536], ["N", 1.0, 0.3333, 0.4536], ["Ga", 0.1667, 0.6667, 0.4137], ["Ga", 0.3333, 1.0, 0.4137], ["Ga", 0.1667, 0.1667, 0.4137], ["Ga", 0.3333, 0.5, 0.4137], ["Ga", 0.5, 0.8333, 0.4137], ["Ga", 0.5, 0.3333, 0.4137], ["Ga", 0.6667, 0.6667, 0.4137], ["Ga", 0.8333, 1.0, 0.4137], ["Ga", 0.6667, 0.1667, 0.4137], ["Ga", 0.8333, 0.5, 0.4137], ["Ga", 0.0, 0.8333, 0.4137], ["Ga", 1.0, 0.3333, 0.4137], ["N", 0.0, 0.5, 0.4006], ["N", 0.1667, 0.8333, 0.4006], ["N", 0.0, 0.0, 0.4006], ["N", 0.1667, 0.3333, 0.4006], ["N", 0.3333, 0.6667, 0.4006], ["N", 0.3333, 0.1667, 0.4006], ["N", 0.5, 0.5, 0.4006], ["N", 0.6667, 0.8333, 0.4006], ["N", 0.5, 0.0, 0.4006], ["N", 0.6667, 0.3333, 0.4006], ["N", 0.8333, 0.6667, 0.4006], ["N", 0.8333, 0.1667, 0.4006], ["Ga", 0.0, 0.5, 0.3607], ["Ga", 0.1667, 0.8333, 0.3607], ["Ga", 0.0, 0.0, 0.3607], ["Ga", 0.1667, 0.3333, 0.3607], ["Ga", 0.3333, 0.6667, 0.3607], ["Ga", 0.3333, 0.1667, 0.3607], ["Ga", 0.5, 0.5, 0.3607], ["Ga", 0.6667, 0.8333, 0.3607], ["Ga", 0.5, 0.0, 0.3607], ["Ga", 0.6667, 0.3333, 0.3607], ["Ga", 0.8333, 0.6667, 0.3607], ["Ga", 0.8333, 0.1667, 0.3607], ["N", 0.1667, 0.6667, 0.3476], ["N", 0.3333, 1.0, 0.3476], ["N", 0.1667, 0.1667, 0.3476], ["N", 0.3333, 0.5, 0.3476], ["N", 0.5, 0.8333, 0.3476], ["N", 0.5, 0.3333, 0.3476], ["N", 0.6667, 0.6667, 0.3476], ["N", 0.8333, 1.0, 0.3476], ["N", 0.6667, 0.1667, 0.3476], ["N", 0.8333, 0.5, 0.3476], ["N", 0.0, 0.8333, 0.3476], ["N", 1.0, 0.3333, 0.3476], ["H", 0.3333, 1.0, 0.3268], ["H", 0.1667, 0.1667, 0.3268], ["H", 0.3333, 0.5, 0.3268], ["H", 0.5, 0.8333, 0.3268], ["H", 0.6667, 0.6667, 0.3268], ["H", 0.6667, 0.1667, 0.3268], ["H", 0.8333, 0.5, 0.3268], ["H", 0.0, 0.8333, 0.3268], ["H", 1.0, 0.3333, 0.3268], ["Ga", 0.0, 0.4984, 0.9997], ["Ga", 0.1681, 0.8334, 0.006], ["Ga", 0.0013, 0.0029, 0.9998], ["Ga", 0.1679, 0.3309, 0.0004], ["Ga", 0.3348, 0.6629, 0.9995], ["Ga", 0.3335, 0.1635, 0.001], ["Ga", 0.5023, 0.5001, 0.0004], ["Ga", 0.6696, 0.8326, 0.9998], ["Ga", 0.5014, 0.998, 0.9989], ["Ga", 0.6694, 0.3326, 0.001], ["Ga", 0.8299, 0.6612, 0.9992], ["Ga", 0.8327, 0.165, 0.9998], ["N", 0.1683, 0.6656, 0.0127], ["N", 0.3346, 0.9988, 0.0141], ["N", 0.1678, 0.1654, 0.0139], ["N", 0.3341, 0.4972, 0.0138], ["N", 0.5004, 0.8296, 0.0124], ["N", 0.5004, 0.3318, 0.0127], ["N", 0.6675, 0.6659, 0.0132], ["N", 0.835, 0.9999, 0.0136], ["N", 0.6676, 0.1651, 0.0135], ["N", 0.8362, 0.4998, 0.0142], ["N", 0.9989, 0.8325, 0.012], ["N", 0.0015, 0.3326, 0.0124], ["Ga", 0.1669, 0.6648, 0.0533], ["Ga", 0.3354, 0.0014, 0.0538], ["Ga", 0.1666, 0.1668, 0.0532], ["Ga", 0.3335, 0.4994, 0.053], ["Ga", 0.5004, 0.833, 0.0523], ["Ga", 0.5004, 0.3337, 0.0528], ["Ga", 0.6666, 0.6668, 0.0528], ["Ga", 0.8332, 0.0002, 0.0529], ["Ga", 0.6671, 0.1665, 0.0528], ["Ga", 0.8337, 0.5, 0.0531], ["Ga", 0.9979, 0.8332, 0.0531], ["Ga", 0.9999, 0.3328, 0.0525], ["N", 0.0, 0.5, 0.0661], ["N", 0.1667, 0.8333, 0.0661], ["N", 0.0, 0.0, 0.0661], ["N", 0.1667, 0.3333, 0.0661], ["N", 0.3333, 0.6667, 0.0661], ["N", 0.3333, 0.1667, 0.0661], ["N", 0.5, 0.5, 0.0661], ["N", 0.6667, 0.8333, 0.0661], ["N", 0.5, 0.0, 0.0661], ["N", 0.6667, 0.3333, 0.0661], ["N", 0.8333, 0.6667, 0.0661], ["N", 0.8333, 0.1667, 0.0661], ["Ga", 0.0, 0.5, 0.106], ["Ga", 0.1667, 0.8333, 0.106], ["Ga", 0.0, 0.0, 0.106], ["Ga", 0.1667, 0.3333, 0.106], ["Ga", 0.3333, 0.6667, 0.106], ["Ga", 0.3333, 0.1667, 0.106], ["Ga", 0.5, 0.5, 0.106], ["Ga", 0.6667, 0.8333, 0.106], ["Ga", 0.5, 0.0, 0.106], ["Ga", 0.6667, 0.3333, 0.106], ["Ga", 0.8333, 0.6667, 0.106], ["Ga", 0.8333, 0.1667, 0.106], ["N", 0.1667, 0.6667, 0.1191], ["N", 0.3333, 1.0, 0.1191], ["N", 0.1667, 0.1667, 0.1191], ["N", 0.3333, 0.5, 0.1191], ["N", 0.5, 0.8333, 0.1191], ["N", 0.5, 0.3333, 0.1191], ["N", 0.6667, 0.6667, 0.1191], ["N", 0.8333, 1.0, 0.1191], ["N", 0.6667, 0.1667, 0.1191], ["N", 0.8333, 0.5, 0.1191], ["N", 0.0, 0.8333, 0.1191], ["N", 1.0, 0.3333, 0.1191], ["Ga", 0.1667, 0.6667, 0.159], ["Ga", 0.3333, 1.0, 0.159], ["Ga", 0.1667, 0.1667, 0.159], ["Ga", 0.3333, 0.5, 0.159], ["Ga", 0.5, 0.8333, 0.159], ["Ga", 0.5, 0.3333, 0.159], ["Ga", 0.6667, 0.6667, 0.159], ["Ga", 0.8333, 1.0, 0.159], ["Ga", 0.6667, 0.1667, 0.159], ["Ga", 0.8333, 0.5, 0.159], ["Ga", 0.0, 0.8333, 0.159], ["Ga", 1.0, 0.3333, 0.159], ["N", 0.0, 0.5, 0.1721], ["N", 0.1667, 0.8333, 0.1721], ["N", 0.0, 0.0, 0.1721], ["N", 0.1667, 0.3333, 0.1721], ["N", 0.3333, 0.6667, 0.1721], ["N", 0.3333, 0.1667, 0.1721], ["N", 0.5, 0.5, 0.1721], ["N", 0.6667, 0.8333, 0.1721], ["N", 0.5, 0.0, 0.1721], ["N", 0.6667, 0.3333, 0.1721], ["N", 0.8333, 0.6667, 0.1721], ["N", 0.8333, 0.1667, 0.1721], ["Ga", 0.0, 0.5, 0.2121], ["Ga", 0.1667, 0.8333, 0.2121], ["Ga", 0.0, 0.0, 0.2121], ["Ga", 0.1667, 0.3333, 0.2121], ["Ga", 0.3333, 0.6667, 0.2121], ["Ga", 0.3333, 0.1667, 0.2121], ["Ga", 0.5, 0.5, 0.2121], ["Ga", 0.6667, 0.8333, 0.2121], ["Ga", 0.5, 0.0, 0.2121], ["Ga", 0.6667, 0.3333, 0.2121], ["Ga", 0.8333, 0.6667, 0.2121], ["Ga", 0.8333, 0.1667, 0.2121], ["N", 0.1667, 0.6667, 0.2251], ["N", 0.3333, 1.0, 0.2251], ["N", 0.1667, 0.1667, 0.2251], ["N", 0.3333, 0.5, 0.2251], ["N", 0.5, 0.8333, 0.2251], ["N", 0.5, 0.3333, 0.2251], ["N", 0.6667, 0.6667, 0.2251], ["N", 0.8333, 1.0, 0.2251], ["N", 0.6667, 0.1667, 0.2251], ["N", 0.8333, 0.5, 0.2251], ["N", 0.0, 0.8333, 0.2251], ["N", 1.0, 0.3333, 0.2251], ["H", 0.3333, 1.0, 0.2459], ["H", 0.1667, 0.1667, 0.2459], ["H", 0.3333, 0.5, 0.2459], ["H", 0.5, 0.8333, 0.2459], ["H", 0.6667, 0.6667, 0.2459], ["H", 0.6667, 0.1667, 0.2459], ["H", 0.8333, 0.5, 0.2459], ["H", 0.0, 0.8333, 0.2459], ["H", 1.0, 0.3333, 0.2459], ["O", 0.1284, 0.6504, 0.8199], ["Nb", 0.6324, 0.2554, 0.8021], ["O", 0.784, 0.3633, 0.6555], ["O", 0.1608, 0.0196, 0.909], ["O", 0.7526, 0.2587, 0.7733], ["O", 0.4267, 0.0735, 0.9001], ["O", 0.9536, 0.125, 0.8585], ["O", 0.9582, 0.6306, 0.6609], ["O", 0.0383, 0.0005, 0.6816], ["O", 0.2377, 0.6367, 0.7667], ["O", 0.528, 0.9656, 0.7674], ["Nb", 0.0106, 0.2034, 0.8235], ["O", 0.6349, 0.6463, 0.8916], ["O", 0.6229, 0.4903, 0.7592], ["O", 0.335, 0.6263, 0.6152], ["Nb", 0.4798, 0.318, 0.7488], ["O", 0.6761, 0.3574, 0.6083], ["O", 0.4086, 0.7632, 0.7298], ["O", 0.8312, 0.1762, 0.6099], ["Nb", 0.6937, 0.5517, 0.8283], ["O", 0.1869, 0.3234, 0.9626], ["O", 0.2373, 0.4494, 0.7199], ["O", 0.7976, 0.0794, 0.6625], ["Nb", 0.8207, 0.0005, 0.9408], ["O", 0.5722, 0.6106, 0.8378], ["O", 0.6729, 0.1534, 0.704], ["Nb", 0.5163, 0.222, 0.6278], ["Nb", 0.285, 0.7115, 0.8404], ["O", 0.3958, 0.3958, 0.8658], ["O", 0.19, 0.1205, 0.8641], ["Nb", 0.3262, 0.4632, 0.6258], ["O", 0.0588, 0.3164, 0.7657], ["Nb", 0.3446, 0.2642, 0.8408], ["Nb", 0.123, 0.269, 0.7372], ["O", 0.3764, 0.5803, 0.9084], ["Nb", 0.8446, 0.4979, 0.9437], ["O", 0.7808, 0.4351, 0.8118], ["O", 0.3002, 0.2912, 0.7494], ["O", 0.3943, 0.1202, 0.8465], ["Nb", 0.0102, 0.0375, 0.8858], ["O", 0.4803, 0.1985, 0.7754], ["Nb", 0.6465, 0.2885, 0.6842], ["O", 0.9937, 0.5018, 0.9622], ["Nb", 0.8288, 0.7167, 0.8911], ["O", 0.6491, 0.8891, 0.6121], ["O", 0.807, 0.7704, 0.7414], ["Nb", 0.7192, 0.0608, 0.7775], ["O", 0.3107, 0.6136, 0.9633], ["O", 0.9106, 0.6517, 0.9137], ["O", 0.8321, 0.642, 0.6107], ["La", 0.0491, 0.1517, 0.6444], ["O", 0.9926, 0.2328, 0.7046], ["O", 0.4833, 0.6175, 0.7655], ["O", 0.8661, 0.8887, 0.9105], ["O", 0.5692, 0.1207, 0.6558], ["Nb", 0.6859, 0.6953, 0.7688], ["Nb", 0.4406, 0.7637, 0.7713], ["O", 0.0087, 0.7777, 0.7125], ["O", 0.4805, 0.7808, 0.8642], ["Nb", 0.6817, 0.0491, 0.6298], ["O", 0.8243, 0.1472, 0.9623], ["O", 0.5294, 0.357, 0.8206], ["O", 0.3078, 0.3162, 0.9213], ["O", 0.4823, 0.4622, 0.6105], ["O", 0.6642, 0.8522, 0.7798], ["O", 0.3104, 0.8406, 0.5964], ["Nb", 0.1855, 0.1551, 0.9395], ["O", 0.7823, 0.9146, 0.7033], ["O", 0.0541, 0.0646, 0.7376], ["O", 0.4053, 0.7712, 0.8089], ["Nb", 0.3444, 0.4903, 0.9432], ["O", 0.0151, 0.145, 0.9165], ["O", 0.7816, 0.3774, 0.9149], ["O", 0.0288, 0.5518, 0.7346], ["O", 0.9947, 0.3537, 0.8215], ["La", 0.6185, 0.1495, 0.9311], ["O", 0.6425, 0.108, 0.815], ["O", 0.0106, 0.0298, 0.9624], ["O", 0.4933, 0.5071, 0.9624], ["Nb", 0.2861, 0.008, 0.8776], ["O", 0.2618, 0.3811, 0.6586], ["Nb", 0.4615, 0.6156, 0.8734], ["O", 0.3031, 0.1388, 0.9639], ["O", 0.9612, 0.8627, 0.8672], ["O", 0.2502, 0.8326, 0.8652], ["O", 0.0026, 0.0131, 0.6113], ["O", 0.5174, 0.2761, 0.715], ["Nb", 0.8049, 0.095, 0.7028], ["O", 0.9932, 0.5005, 0.6088], ["O", 0.2728, 0.548, 0.8525], ["O", 0.7917, 0.4578, 0.7026], ["Nb", 0.9789, 0.6087, 0.6994], ["O", 0.8168, 0.6354, 0.9629], ["O", 0.2017, 0.2519, 0.8166], ["Nb", 0.2305, 0.6116, 0.7256], ["O", 0.3502, 0.162, 0.61], ["O", 0.7983, 0.0826, 0.7434], ["La", 0.9971, 0.496, 0.7853], ["O", 0.7136, 0.0142, 0.9151], ["O", 0.4904, 0.0036, 0.9632], ["Nb", 0.9552, 0.919, 0.713], ["O", 0.6892, 0.3447, 0.964], ["O", 0.7956, 0.5875, 0.859], ["O", 0.7023, 0.8513, 0.9629], ["O", 0.877, 0.078, 0.7996], ["O", 0.5463, 0.0763, 0.6085], ["O", 0.1675, 0.3227, 0.6077], ["Nb", 0.8685, 0.5198, 0.6295], ["O", 0.1659, 0.6421, 0.6918], ["O", 0.5175, 0.3137, 0.6609], ["O", 0.7855, 0.683, 0.7992]]}, "definitions": "The barrier for holes is the channel's valence edge less the insulator's, and that for electrons is the insulator's conduction edge less the channel's. By our own rule, the glass's valence edge passes over one filled level for every 20 anions, which in oxides usually puts it 0.2 to 0.7 eV under the highest, and with nitrogen can put it further. Its conduction edge passes over up to as many empty levels that are spread over fewer than ten atoms.", "run_times": ["r²SCAN and HSE06 on the channel's crystal (4 atoms): 11 s on 16 vCPUs (Intel Xeon).", "melt, quench and vibrations of the glass with PET-MAD, 6 runs (102 atoms): 761 to 2,335 s each on 4 vCPUs (AMD EPYC, Intel Xeon).", "r²SCAN relaxation of the glass in the DFT code, 6 runs (102 atoms): 216 to 1,239 s each on 16 vCPUs (AMD EPYC, Intel Xeon).", "levels of the glass in the DFT code, once with HSE06 and twice with dielectric-dependent PBE0, 6 runs (102 atoms): 311 to 1,180 s each on 16 vCPUs (AMD EPYC, Intel Xeon).", "melt and quench of the insulator on the channel with PET-MAD, 10 runs (279 atoms): 1,283 to 3,893 s each on 16 vCPUs (AMD EPYC).", "r²SCAN relaxation of the stack in the DFT code, 10 runs (369 atoms): 440 to 789 s each on 16 vCPUs (AMD EPYC, Intel Xeon)."]}